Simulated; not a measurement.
{"formula": "Sr2Ag4GaSn3", "space_group": "P-4m2", "property": "optical response and colour of a metal", "method": {"name": "r²SCAN", "program": "dft", "known_error": "In our tests on 21 metals, its reflectance near 633 nm missed the measured one by 4 percentage points in the median, but by 19 to 28 in copper, TiN and AuAl₂, and in an earlier test by 38 in VN."}, "notes": ["The spectrum is that of independent particles, without local fields or spin–orbit coupling. The free electrons' damping isn't calculated, but taken as 0.1 eV. The transitions between bands are smeared by 0.1 eV, and their lifetimes, which would smooth peaks and dips, are left out.", "A reflectance is a flat surface's at normal incidence, and the colour is that of its mirror reflection in daylight. They and ε are means over polarisations. The film is free-standing and has that mean ε, and the sunlight is AM1.5G. The sphere is far smaller than the wavelength, and a value for a range is a mean over photon energy. The dip is the lowest clear local minimum from 390 to 750 nm, and its place is only rough.", "r²SCAN puts the filled d bands of Ag too high, so any transitions from them begin too low, in a true metal by some tenths of an eV.", "The lowest plasmon is taken as the first energy at which ε₁ rises through zero with an ε₂ under 2, or under 5 if that zero is sharp. The strongest peak of energy loss can lie far higher. Over 8 eV ε₁ often grazes zero, so the plasmon can be many eV wide, and another zero could have counted. Its energy hasn't been tested against measurement."], "structure": {"cell": {"a": 4.585, "c": 11.677}, "sites": [["Sr", "2g", 0, 0.5, 0.2496], ["Ag", "1a", 0, 0, 0], ["Ag", "1b", 0.5, 0.5, 0], ["Ag", "2g", 0, 0.5, 0.6316], ["Ga", "1c", 0.5, 0.5, 0.5], ["Sn", "1d", 0, 0, 0.5], ["Sn", "2g", 0, 0.5, 0.8647]], "relaxed_in": "r²SCAN", "starting_structure": "a calculated one from the Alexandria database"}, "values": {"unscreened_plasma_energy_of_free_electrons_eV": 5.24, "least_unscreened_plasma_energy_over_polarisations_eV": 4.59, "polarisation_of_plasmon_and_onset": "across c", "lowest_plasmon_eV": 11.45, "interband_onset_eV": null, "reflectance_percent": {"450 nm": 36, "550 nm": 53, "633 nm": 67, "650 nm": 68}, "permittivity_at_633_nm": {"ε1": -8.3, "ε2": 7.7}, "dip_in_reflectance": {"wavelength_nm": 470, "reflectance_percent": 35}, "interband_ε2": {"0.5 eV": 60, "0.75 eV": 39, "1 eV": 24, "1.25 eV": 23, "1.5 eV": 15, "2 eV": 7.1, "3 eV": 9.1, "5 eV": 4.9}, "plasmonic_quality_−ε1/ε2_at_633_nm": 1.1, "colour_CIELAB": {"L*": 78, "a*": 6, "b*": 20, "C*": 21}, "sunlight_absorbed_by_an_opaque_piece_percent": 34, "daylight_through_a_10_nm_film_percent": 50, "width_of_hyperbolic_range_eV": 0.0, "absorption_of_a_small_sphere_in_water_um2_per_um3": {"400 to 700 nm": 29, "700 to 1350 nm": 4.8}, "mean_interband_ε2_from_800_to_2500_nm": 30}, "ground_state": {"method": "r²SCAN", "program": "dft", "energy_above_hull_meV_per_atom": 40, "magnetic_order": "none"}, "notes_on_the_results": {"notes": ["The free electrons' plasma energy is 5.24 eV (5.5 across c and 4.6 along c). The plasmon is given for light polarised across c, where the crystal conducts best. That polarisation's ε₁ first rises through zero at 2.66 eV, but with an ε₂ of 7.3 that is too damped to count as a plasmon. The lowest zero that is sharp, or has little loss, is the plasmon at 11.45 eV.", "Up to 8 eV, the mean ε₂ of the transitions between bands has a local peak of 9.6 at 3.2 eV. For light polarised across c, the ε₂ of the transitions between bands is already over 1 at 0.3 eV, the lowest energy that is looked at, so no onset is given. A clear window, in which it stays under 1 just above the plasmon, is looked for only where the plasmon lies under 5 eV.", "At 633 nm, depending on the polarisation, it reflects 68% across c and 64% along c, a contrast of 3 points by the unrounded values.", "Between 0.5 and 5 eV, a small sphere of it in water absorbs with its most prominent peak at 2.40 eV, where its cross-section for each volume is 42 μm² per μm³ and ε is −1.3 + 5.1i for the polarisation that absorbs most. By 5 eV that cross-section has risen further, to 100. The sphere's plasmon needs ε₁ near −3.5 and a small ε₂.", "From 3.13 eV to 3.75 eV, ε₁ is negative for one polarisation and positive for another, and that is the widest of several such stretches. But to count as hyperbolic it has to be larger in size than ε₂ in both, and no such range is 0.05 eV wide. Within that stretch it comes nearest at 3.41 eV, where ε is −1.5 + 9.8i across c and 1.4 + 9.6i along c."]}, "run_times": {"this_property": ["r²SCAN single point with independent-particle optics (10 atoms, 256 k-points, 128-point k-mesh for the optics, 157 bands, k·p interpolation between the k-points): 2.2 min on 4 vCPUs (AMD EPYC)."]}}